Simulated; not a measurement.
{"formula": "Rb2NaRuF6", "space_group": "Fm-3m", "property": "Mössbauer parameters", "of": {"nucleus": "99Ru"}, "method": {"name": "r²SCAN", "program": "dft", "known_error": "In our tests its isomer shifts missed 11 measured ones by 0.06 mm/s on average, of a range of 1.9."}, "notes": ["The parameters are for atoms at rest. Velocities are for the γ ray of 89.4 keV. The coupling is eQVzz, for the excited level's tabulated quadrupole moment Q of +231 mb (Stone, IAEA, INDC(NDS)-0833, 2021).", "The hyperfine field rests on the calculated magnetic order, leaves out its orbital and dipolar parts, which can be as large, and isn't given as a value. In our tests on two oxides, with parallel spins, it was 0.9 and 2.9 times the measured one.", "The isomer shift is against Ru metal, from the density at the nucleus by a straight line that is fitted to the measured shifts of 11 sites. Four of those are complex ions, which we calculated in salts of our own choice. We haven't compared this nucleus's calculated couplings with measured ones.", "The gradients are those of the magnetic state, whose order, uneven filling of the orbitals or slight distortion can give a site a gradient or an asymmetry that the structure's symmetry forbids.", "The gradient at Ru depends on how its open d shell is filled, which spin–orbit coupling, left out here, can change. In our tests on four salts of Fe with nearly degenerate d orbitals, the splittings were mostly 1.6 to 3 times too large.", "The remaining notes are on the crystal's structure and ground state.", "r²SCAN can choose the wrong magnetic order, or give one to a crystal that really has none."], "caution": "The crystal's structure or ground state is in some doubt; see the notes after the results.", "structure": {"cell": {"a": 8.502}, "sites": [["Rb", "8c", 0.25, 0.25, 0.25], ["Na", "4a", 0, 0, 0], ["Ru", "4b", 0.5, 0.5, 0.5], ["F", "24e", 0.2642, 0, 0]], "relaxed_in": "r²SCAN", "starting_structure": "a calculated one from the Materials Project"}, "values": {"sites": {"Ru": {"isomer_shift_mm_per_s": -0.75, "quadrupole_coupling_mm_per_s": -1.85, "Vzz_1e21_V_per_m2": -23.8, "asymmetry": 0, "Vzz_axis": "along ⟨100⟩ (towards a neighbouring F)", "contact_hyperfine_field_T": null}}}, "ground_state": {"method": "r²SCAN", "program": "dft", "energy_above_hull_meV_per_atom": 0, "magnetic_order": "antiferromagnetic", "kind_of_order_is_decided_in_this_method": false}, "notes_on_the_results": {"notes": ["At Ru the calculation gives a contact hyperfine field of size 23.5 T.", "By Löwdin's projections, Ru's d orbitals hold 6.26 electrons, and dxy + dx²−y² − (dxz + dyz)/2 − dz² is −0.78, with z along the axis of Vzz. These counts move charge from anions to cations, so they compare only between sites with like neighbours, and to about 0.03 electron. A positive imbalance makes Vzz more positive, but uneven p orbitals, which aren't counted, often outweigh it.", "The structure's symmetry would allow no gradient at Ru, but the magnetic order, or a distortion too slight to be shown, breaks that symmetry.", "The remaining notes are on the crystal's structure and ground state.", "The magnetic order is undecided, since the lowest states are too close to rank with confidence.", "A distortion to a lower symmetry strains the crystal by up to 1.1% and shifts atoms by up to 0.02 Å, which is averaged out in the structure that is given.", "Without a U, the gap in r²SCAN of a compound with moments on an open d shell can be several times too narrow.", "The ground state leaves out spin–orbit coupling, which is strong on Ru, and can change or remove the moments, and with them the order and any gap."]}, "run_times": {"this_property": ["r²SCAN single point with electric field gradients (20 atoms, 144 k-points, spin-polarised): 28 s on 16 vCPUs (Intel Xeon).", "r²SCAN single point (20 atoms, 144 k-points, spin-polarised): 38 s on 16 vCPUs (Intel Xeon).", "Together these used 18 vCPU-minutes."]}}